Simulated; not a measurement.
{"material": "P-3m1 Ta₂C(0001) on P6/mmm SrPd₅(0001)", "family": "joints between two conductors", "design": {"substrate": "SrPd5", "film": "Ta2C", "fit": 1}, "method": "One abrupt interface between two stoichiometric slabs in vacuum, at 0 K, with the film strained to the substrate. Indices are on the axes of each space group's standard setting. Each crystal was relaxed beforehand in r²SCAN+rVV10 in VASP. The learned potential PET-MAD ranked its faces and endings, and with D3 chose the arrangement, and but for magnetic metals and some other magnets set the film's thinning and inner displacements and each slab's far face, which DFT holds as they are. r²SCAN+rVV10 in our DFT code (PAW, 480 eV, dipole correction) relaxed up to 6 Å on each side of the interface, and the same atoms of each slab alone, for up to three pairs of endings. The values are those of the pair with the highest work of separation less the cost of its two cuts, which is the potential's less what the bare slabs gain in DFT.", "check_against_measurements": {"summary": "The works were compared with published values for 30 pairs. The 6 pairs of solid elements, whose values rest on estimated surface energies, were 0.27 J/m² off (root mean square), but the 24 of a metal on a carbide, nitride or boride, mostly measured as liquid drops and then raised by 28% (the median by which the solid metals' calculated surface energies exceed their liquids' measured surface tensions), were 1.3 J/m² too high on average, and their differences hardly beat predicting none (1.15 against 1.26 J/m²). The work functions of 41 faces, nearly all of elements, were 0.31 eV off, and 0.11 eV too low on average. Works between other compounds, and the distance, are unchecked. About a fifth of the library was added after this comparison: most of its magnets, ordered alloys and semimetals, every crystal of over 24 atoms, and those with Pr, Nd or a noble gas.", "properties": {"work of separation": {"bar": "missed, with an error in a change of 1.18 J/m², against a bar of 0.45 and 1.44 for predicting no change", "least_change_taken_as_resolved": "1.45 J/m²"}, "contact potential": {"bar": "missed, with an error in a change of 0.41 eV, against a bar of 0.30 and 0.82 for predicting no change", "least_change_taken_as_resolved": "0.45 eV"}}}, "warnings": ["Nothing tests how far the two crystals would react in time, or whether this interface could be grown. Other faces, endings or oxygen contents can give very different values."], "substrate": {"formula": "SrPd5", "space_group": "P6/mmm", "lattice_lengths_A": [5.387, 5.387, 4.39], "face": "(0001)", "cells_in_the_ending": 1, "outer_planes_before_relaxing": "Pd₃, SrPd₂ at 2.2 Å", "on_the_relaxed_bare_face": "each element's outermost atom lies at a depth of 0.0 Å for Pd and 2.0 Å for Sr", "bare_work_function_eV": 5.1}, "film": {"formula": "Ta2C", "space_group": "P-3m1", "lattice_lengths_A": [3.103, 3.103, 4.935], "face": "(0001)", "cells_in_the_ending": 1, "outer_planes_before_relaxing": "Ta, C at 1.3 Å, Ta at 2.5 Å", "on_the_relaxed_bare_face": "each element's outermost atom lies at a depth of 0.0 Å for Ta and 1.2 Å for C", "note": "The lattice lengths are the unstrained crystal's, and the bare levels the strained film's.", "bare_work_function_eV": 5.05}, "fit": "3 cells of Ta₂C(0001) on 1 of SrPd₅(0001), with [01-10] along [11-20], in 25.1 Å² and 45 atoms; the film is strained by +0.2% and +0.2% in the plane and −0.1% along its normal", "values": {"work_of_separation_J_per_m2": 5.38, "shortest_distance_across_A": 2.7, "contact_potential_eV": -0.05}, "standard_errors": {}, "definitions": {"work_of_separation_J_per_m2": "The energy to part the interface into two relaxed slabs, with the film still strained.", "shortest_distance_across_A": "The shortest distance between an atom of the substrate and one of the film.", "contact_potential_eV": "The film's work function less the substrate's, on the bare faces that join."}, "search": ["the learned potential PET-MAD, with D3's dispersion, relaxed 32 placings of 2 pairs of endings, and has a work of separation of 5.79 J/m² for this one", "SrPd₅ ends, before relaxing and in one cell of its face, in Pd₃, SrPd₂ at 2.2 Å", "Ta₂C ends, before relaxing and in one cell of its face, in Ta, C at 1.3 Å, Ta at 2.5 Å"], "other_endings": ["in the same DFT with SrPd₅ ending in SrPd₂, Pd₃ at 2.2 Å, which ranks 0.84 J/m² behind: contact potential +1.14 eV and work of separation 4.52 J/m², with a bare work function of 3.91 eV for SrPd₅ and Ta–Pd nearest across (its joined cell's furthest atom, of Sr, moved 0.70 Å)"], "bonding": "shortest distance across 2.70 Å (Ta–Pd, the film's atom first); contacts within 1.17 times their covalent radii and 0.7 Å of both atoms' shortest: Ta–Pd 35.8 per nm² at 2.70–2.72 Å", "structure": {"cell_A": [[5.387, 0.0, 0.0], [-2.694, 4.666, 0.0], [0.0, 0.0, 38.4]], "symbols": "Sr Pd Pd Pd Pd Pd Sr Pd Pd Pd Pd Pd Sr Pd Pd Pd Pd Pd Ta C Ta Ta C Ta Ta C Ta Ta C Ta Ta C Ta Ta C Ta Ta C Ta Ta C Ta Ta C Ta", "substrate_atoms": 18, "positions_from_the_learned_potential_A": [[-0.0, 0.0, 6.86], [0.0, 3.12, 6.56], [2.69, 1.56, 6.55], [-1.35, 2.33, 8.76], [2.69, 0.0, 8.76], [1.35, 2.33, 8.76], [5.39, 0.0, 11.01], [0.0, 3.11, 10.94], [2.69, 1.56, 10.94], [-1.34, 2.33, 13.15], [2.7, 0.0, 13.15], [1.35, 2.33, 13.15], [0.0, 0.0, 14.86], [0.0, 3.11, 15.4], [2.7, 1.56, 15.4], [-0.91, 1.58, 17.48], [-0.86, 4.66, 17.48], [1.79, 3.08, 17.48], [-0.89, 1.56, 31.85], [0.91, 1.57, 30.58], [0.01, 0.01, 29.34], [-0.89, 1.56, 26.93], [0.91, 1.56, 25.68], [0.01, 0.01, 24.43], [-0.89, 1.55, 22.0], [0.91, 1.55, 20.76], [-2.69, 4.66, 19.52], [1.81, 3.12, 31.85], [-1.78, 3.12, 30.58], [2.71, 1.56, 29.34], [1.8, 3.12, 26.93], [-1.79, 3.12, 25.68], [2.7, 1.56, 24.43], [1.8, 3.11, 22.0], [-1.79, 3.11, 20.76], [2.7, 1.55, 19.54], [1.81, 0.01, 31.85], [3.6, 0.01, 30.58], [0.01, 3.12, 29.34], [1.8, 0.01, 26.93], [3.6, 0.01, 25.68], [0.01, 3.12, 24.43], [-0.89, 4.66, 22.0], [0.91, 4.66, 20.76], [0.01, 3.11, 19.54]], "relaxed_positions_A": [[-0.0, 0.0, 6.86], [0.0, 3.12, 6.56], [2.69, 1.56, 6.55], [-1.35, 2.33, 8.76], [2.69, 0.0, 8.76], [1.35, 2.33, 8.76], [5.39, 0.0, 11.01], [0.0, 3.11, 10.94], [2.69, 1.56, 10.94], [-1.34, 2.33, 13.14], [2.69, 0.0, 13.14], [1.35, 2.34, 13.14], [0.0, 0.0, 14.88], [0.01, 3.12, 15.42], [2.7, 1.56, 15.42], [-0.9, 1.59, 17.51], [-0.86, 4.67, 17.51], [1.78, 3.07, 17.51], [-0.9, 1.54, 31.88], [0.9, 1.54, 30.62], [0.0, -0.01, 29.38], [-0.9, 1.54, 26.97], [0.9, 1.54, 25.72], [-0.0, -0.01, 24.47], [-0.9, 1.54, 22.02], [0.9, 1.55, 20.78], [-2.69, 4.65, 19.52], [1.8, 3.1, 31.88], [-1.79, 3.1, 30.62], [2.7, 1.54, 29.38], [1.8, 3.1, 26.97], [-1.8, 3.1, 25.72], [2.69, 1.54, 24.47], [1.8, 3.1, 22.03], [-1.8, 3.1, 20.78], [2.69, 1.55, 19.55], [1.8, -0.01, 31.88], [3.59, -0.01, 30.62], [0.0, 3.1, 29.38], [1.8, -0.01, 26.97], [3.59, -0.01, 25.72], [-0.0, 3.1, 24.47], [-0.9, 4.66, 22.02], [0.9, 4.65, 20.78], [0.0, 3.1, 19.55]], "largest_force_eV_per_A": 0.015}, "run_times": ["structure search with the learned potential PET-MAD and D3 (45 atoms): 81 s on 16 vCPUs (AMD EPYC).", "r²SCAN+rVV10 relaxation of a slab in our DFT code, 5 runs (18 to 45 atoms): 29 to 150 s each on 16 vCPUs (AMD EPYC, Intel Xeon).", "r²SCAN+rVV10 single point of a slab in our DFT code, 5 runs (18 to 45 atoms): 20 to 223 s each on 16 vCPUs (AMD EPYC, Intel Xeon)."]}